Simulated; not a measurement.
{"step": "Cu(iPr-amd)* → Cu* + iPr-amd*", "covered_by": "Al*, 29 in the cell, or 15.9 a nm²", "abbreviations": {"iPr-amd": "N,N'-diisopropylacetamidinate, C8H17N2"}, "face": "θ-CuAl₂(001)", "about": "Part of a network of reactions for the thermal atomic layer deposition of CuAl2 on itself. The slab was cut from the crystal at rev-vdW-DF2's lattice (a = 6.044, c = 4.870 Å), and is 7.1 Å thick, with its lowest 55% of atoms held and Al outermost. In rev-vdW-DF2 it had the lowest surface energy of 29 endings of 9 low-index faces that aren't polar, each in its smallest cell, at chemical potentials midway between those of the film's equilibria with its two neighbouring solids. In rev-vdW-DF2's tests of this slab with Cl, CO and an adatom, a finer k-mesh than the energies' moved an energy of adsorption by up to 0.07 eV (5.8%), a wider cell (where the site was the same) by 0.02 eV (1.8%), and more held layers by 0.10 eV (8.0%), where the percentages are of those energies' mean size. The film is taken to be this form of the crystal, though it may grow in another, or be amorphous.", "method": "Plane-wave PAW DFT in our DFT code. rev-vdW-DF2 made the structures and vibrations, from starts that learned potentials proposed, and r²SCAN+rVV10, optB88-vdW and RPBE are single points on those structures. optB88-vdW is close kin to rev-vdW-DF2, so their agreement shows little. RPBE has no dispersion, so it binds large fragments too weakly, to the slab and to each other. A star marks what is adsorbed. Energies are electronic, with no zero-point energy unless they say so. PET-MAD ran with D3 dispersion. The slab is Al80Cu30, with its lowest 60 atoms held, in a cell of 1.83 nm² by 30 Å, with a dipole correction. Its k-mesh is 2×2 shifted for structures and 3×3 for energies, which are extrapolated from a Gaussian smearing of 0.2 eV. Each energy had a search for lower electronic states. rev-vdW-DF2's also tested for a magnet, and the other methods have spin only where it found one. In a bond or a structure the slab's atoms are marked (s) and the layer's (l), and z is from the slab's highest atom under the layer alone. Atoms count as bonded within 1.22 times the sum of their covalent radii plus 0.1 Å, and hollows of different stacking aren't told apart. Wavenumbers are with the slab held still, so by the reduced mass the stretch of a bond to one of its atoms is too low, by up to about half where that atom is much the lighter. The layer is held still too, so the stretch of a heavy atom's bond to one of its light atoms can be several times too low. The layer serves as the surface. Its atoms stay near their places in the lowest arrangement found in which all touch the slab, and none of the slab's moves by over about 1.8 Å. Each energy is taken against that layer alone. Whatever the equation names is added to the whole layer. Whether such a layer would form, or last at a process's temperature, isn't tested here. Each reactant and product is at its lowest found, in a cell of its own with the whole layer. But Cu(iPr-amd)* was sought by landing the free molecule, so a lower form may lie behind a barrier. A path may pass through such a form, and the values still count from the given one.", "the_layer_alone_in_rev-vdW-DF2": {"copies_by_their_bonds": {"Al to 4 Al and 1 Cu": 9, "Al to 2 Al": 7, "Al to 1 Al": 7, "no bond to the slab": 3, "Al to 3 Al": 2, "Al to 3 Al and 1 Cu": 1}, "contacts_of_bonding_length_between_copies": {"Al–Al": 73}}, "search": "The learned potential PET-MAD began 32 scans, and refined the lowest. DFT tried 2 of its lowest paths, and a lower one may exist. Moves between sites are taken to be faster than the step.", "known_errors": ["Against 15 barriers of small molecules on Ru, Rh, Ir and NiAl, derived from measurements (three are those of functionals that match molecular beams, one of them RPBE), the mean absolute error was 0.41 eV (46% of the mean size) in rev-vdW-DF2, 0.50 (55%) in r²SCAN+rVV10, 0.35 (39%) in optB88-vdW and 0.16 (18%) in RPBE. On average rev-vdW-DF2 put the 7 from the gas 0.56 eV (77%) too low, the 5 splittings on the surface 0.29 eV (31%) too low and the 3 recombinations 0.28 eV (22%) too high. In rev-vdW-DF2, 29 differences between them of over 0.2 eV (0.87 on average) were 58% off, and 86% had the right sign. So rev-vdW-DF2 missed our pass mark (0.2 eV and 25%, with differences under 50% off and 85% right in sign). RPBE met it. Trends between faces are barely tested. No measured case had a halogen, a precursor or a large ligand, or was on Mo or a silicide.", "In all 26 whole reactions that were checked against tabulated enthalpies (of metal halides, carbonyls and RuO₄), all four methods put the way from the gaseous precursor to the film too far uphill, by a mean 1.6 to 1.9 eV a molecule (47% to 57% of the mean size). Their spread doesn't show this error, and how it's shared among the steps is unknown.", "That check is of clean faces. Among spectators only two values were checked, water's binding among O on Ru and CO's barrier to burning among O on Rh (with 0.44 of a layer, against the measured 0.5), and the mean absolute error was 0.18 eV (20% of the mean size) in rev-vdW-DF2, 0.33 (37%) in r²SCAN+rVV10, 0.18 (21%) in optB88-vdW and 0.27 (30%) in RPBE. These are too few for a pass.", "A lower arrangement may exist. A fragment that is no step's reactant has seldom had such a start.", "Of 161 random states and tops on covered faces, a search twice as long from another seed found one lower by over 0.1 eV for 29 (18%), by 1.12 eV at most, and only a higher one for 25. It found one for 1 of the 2 that had none.", "In 14 random cases with no spin in the narrower cells, VASP's r²SCAN+rVV10 gave the saddles' heights over their two ends within 0.008 eV of this program's on average (1.0% of their mean size), and 0.04 eV at worst."], "outcome": "The top is a saddle that was converged on DFT's forces, with a negative curvature along its mode. DFT relaxations from its two sides gave the structures before and after it. Those could stop at 0.05 eV/Å, so either may be a shelf and no true minimum.", "top_above_the_reactants_eV": {"covered": {"rev-vdW-DF2": 0.36, "r²SCAN+rVV10": 0.46, "optB88-vdW": 0.36, "RPBE": 0.28, "range": "0.18 eV, 49% of their mean size (0.10 eV without RPBE)"}, "clean": {"rev-vdW-DF2": 0.62, "r²SCAN+rVV10": 0.74, "optB88-vdW": 0.57, "RPBE": 0.77}}, "top_above_the_free_molecule_eV": {"covered": {"rev-vdW-DF2": -4.25, "r²SCAN+rVV10": -4.72, "optB88-vdW": -4.34, "RPBE": -2.86, "range": "1.86 eV, 46% of their mean size (0.47 eV without RPBE)", "signs": "agree"}, "clean": {"rev-vdW-DF2": -3.7, "r²SCAN+rVV10": -3.94, "optB88-vdW": -3.86, "RPBE": -2.1}}, "rise_of_the_top_from_the_clean_face_eV": {"rev-vdW-DF2": -0.56, "r²SCAN+rVV10": -0.78, "optB88-vdW": -0.48, "RPBE": -0.76, "range": "0.30 eV, 47% of their mean size (0.30 eV without RPBE)", "signs": "agree"}, "rates": {"about": "By transition-state theory, at kT/h over the highest in free energy of the top and the two sides, with no tunnelling, diffusion or count of equivalent paths. Where two fragments meet, a constant is per site, and is to be multiplied by both coverages. The adsorbate's atoms vibrate harmonically on a rigid slab, with imaginary modes and those under 50 cm⁻¹ raised to that, which understates the entropy of what is loosely bound. They leave out the layer's own vibrations and the entropy of its arrangements. The products apart have no energy here, so no rise to them is counted.", "°C": [200, 300, 400], "forward": {"rev-vdW-DF2_zero_point_change_to_the_top_eV": -0.04, "rev-vdW-DF2_prefactor_over_the_top_at_300_°C_per_s": "1.1e+13", "log10_rate_constant_per_s": {"rev-vdW-DF2": [9.5, 10.2, 10.6], "r²SCAN+rVV10": [8.5, 9.3, 9.9], "optB88-vdW": [9.6, 10.2, 10.7], "RPBE": [10.3, 10.9, 11.2], "range": [1.8, 1.6, 1.3], "range_without_RPBE": [1.1, 0.9, 0.8]}}, "from_the_gas": {"about": "Of an ideal gas that is trapped at every collision, and then either leaves or takes this step, on 15 sites a nm².", "collisions_per_site_and_s_at_10_Pa": [5600.0, 5100.0, 4700.0], "log10_chance_per_collision": {"rev-vdW-DF2": [0.0, 0.0, 0.0], "r²SCAN+rVV10": [0.0, 0.0, 0.0], "optB88-vdW": [0.0, 0.0, 0.0], "RPBE": [0.0, 0.0, 0.0], "range": [0.0, 0.0, 0.0], "range_without_RPBE": [0.0, 0.0, 0.0]}}}, "in_rev-vdW-DF2": {"apart": {"Cu(iPr-amd)*": "Cu to 5 Al; N to 1 Al"}, "along_the_path": {"before": {"eV_against_the_top_on_the_structures_mesh": -0.09, "parting_Cu1–N18_Å": 2.1, "bonded": "Cu to 5 Al; C to 1 Al; N to 1 Al (×2)"}, "top": {"eV_against_the_top_on_the_structures_mesh": 0.0, "parting_Cu1–N18_Å": 2.49, "bonded": "Cu to 6 Al; C to 1 Al; N to 1 Al (×2)"}, "after": {"eV_against_the_top_on_the_structures_mesh": -0.15, "parting_Cu1–N18_Å": 3.43, "bonded": "Cu to 6 Al; C to 1 Al; N to 1 Al (×2)"}}, "at_the_top": {"bonds_to_the_slab_Å": {"Cu1–Al(l)": [2.36, 2.49, 2.52, 2.54, 2.56, 2.74], "C6–Al(l)": [2.43], "N7–Al(l)": [1.97], "N18–Al(l)": [2.04]}, "own_bonds_Å": {"C2–C6": 1.5, "C6–N7": 1.33, "N7–C8": 1.46, "C8–C10": 1.53, "C8–C14": 1.53, "C6–N18": 1.35, "N18–C19": 1.47, "C19–C21": 1.53, "C19–C25": 1.53}, "bader_charge_e": "not given, as its basins were doubtful", "work_function_eV": {"the_layer_alone": 4.29, "with_it": 3.48}, "wavenumbers_cm-1": "19 36 47 50 74 94 111 114 120 129 141 145 156 169 212 232 235 245 247 284 291 367 397 408 452 477 513 570 661 758 816 864 896 897 910 923 923 993 1006 1060 1109 1115 1116 1145 1158 1202 1295 1298 1318 1337 1344 1346 1347 1363 1368 1399 1420 1423 1424 1425 1434 1438 1442 1445 1448 1460 1466 2815 2923 2925 2929 2933 2941 2955 2990 2995 2997 3003 3004 3004 3006 3010 3011 3097", "structure_Å": "Cu1 0.00 0.00 3.43; C2 -0.18 -1.83 7.64; H3 -0.74 -0.96 7.98; H4 0.88 -1.68 7.89; H5 -0.53 -2.72 8.19; C6 -0.33 -2.04 6.16; N7 0.27 -3.04 5.50; C8 1.17 -4.00 6.13; H9 1.07 -3.90 7.22; C10 2.63 -3.75 5.77; H11 2.93 -2.72 6.01; H12 2.80 -3.91 4.69; H13 3.29 -4.44 6.31; C14 0.73 -5.41 5.74; H15 -0.31 -5.61 6.04; H16 1.38 -6.17 6.21; H17 0.80 -5.55 4.65; N18 -1.03 -1.26 5.31; C19 -2.17 -0.41 5.69; H20 -2.64 -0.16 4.71; C21 -3.23 -1.17 6.49; H22 -3.49 -2.11 5.99; H23 -2.90 -1.39 7.51; H24 -4.15 -0.56 6.56; C25 -1.77 0.93 6.31; H26 -1.36 0.82 7.33; H27 -2.66 1.58 6.38; H28 -1.02 1.44 5.69; Al(l) 2.29 -1.09 3.05; Al(l) -0.48 -2.47 3.77; Al(l) 0.22 -0.67 1.17; Al(l) 1.72 1.39 2.28; Al(l) -2.31 -0.84 2.22; Al(l) -0.94 2.02 2.24"}}, "doubts": ["Some of these results are doubtful; see the notes after them."], "notes_on_the_results": {"doubts": ["On a rigid slab the saddle has no imaginary mode, so its lowest one is left out of the rates."]}, "run_times": ["a search for a fragment's layers with the learned potential PET-MAD (140 atoms): 4,751 s on 16 vCPUs (AMD EPYC).", "anneals by molecular dynamics, and relaxations with a learned potential, and not DFT (139 atoms): 157 s on one shared H100.", "relaxations with a learned potential, and not DFT (139 atoms): 3 s on one shared H100.", "rev-vdW-DF2 relaxation of a slab in our DFT code, 5 runs (139 atoms): 76 to 296 s each on 16 vCPUs (AMD EPYC, Intel Xeon).", "rev-vdW-DF2 single point on a slab in our DFT code, with a search for lower electronic states, 2 runs (139 atoms): 48 to 547 s each on 16 vCPUs (AMD EPYC, Intel Xeon).", "a search for a fragment's poses with the learned potential PET-MAD (167 atoms): 2,095 s on 16 vCPUs (AMD EPYC).", "a search for a step's saddles with the learned potential PET-MAD (167 atoms): 3,194 s on 16 vCPUs (AMD EPYC).", "rev-vdW-DF2 search for a saddle and its ends in our DFT code, with the learned potential PET-MAD choosing the steps (167 atoms): 1,934 s on 16 vCPUs (Intel Xeon).", "a run of our DFT code that needed more memory, 2 runs (139 to 167 atoms): 433 to 656 s each on 16 vCPUs (Intel Xeon).", "rev-vdW-DF2 single point on a slab in our DFT code, with a search for lower electronic states, 2 runs (139 to 167 atoms): 211 to 443 s each on 32 vCPUs (Intel Xeon).", "r²SCAN+rVV10 single point on a slab in our DFT code, with a search for lower electronic states, 2 runs (139 to 167 atoms): 388 to 857 s each on 16 vCPUs (Intel Xeon).", "optB88-vdW single point on a slab in our DFT code, with a search for lower electronic states, 2 runs (139 to 167 atoms): 80 to 189 s each on 16 vCPUs (AMD EPYC, Intel Xeon).", "RPBE single point on a slab in our DFT code, with a search for lower electronic states, 2 runs (139 to 167 atoms): 186 to 193 s each on 16 vCPUs (Intel Xeon).", "rev-vdW-DF2 force constants of an adsorbate by finite differences in our DFT code, 5 runs (167 atoms): 874 to 2,429 s each on 16 vCPUs (AMD EPYC, Intel Xeon)."]}